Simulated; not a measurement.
{"formula": "Na2Mg2O3", "space_group": "P2_1/c", "property": "relaxed structure and formation energy", "method": {"name": "r²SCAN", "program": "dft", "known_error": "On oxides and halides in our tests, it missed measured formation enthalpies by 0.07 eV per atom and volumes by 1% on average. Its competing phases and elements may have used any of our builds. Put on one zero, their energies agreed within 0.13 meV per atom in nine of ten, but about one magnetic run in fifty ended in another state."}, "notes": ["A learned potential took the relaxation's first steps, and DFT finished it. No distortion of lower symmetry was looked for, except any that an order of spins or orbitals brings, so the crystal may be unstable against one.", "The hull is built from a list of measured and predicted phases of these elements, in the same method. Most of those were relaxed by a learned potential and then loosely by DFT, which in a few left the potential's cell as it was.", "A label such as O1 counts that element's sites, in the structure's order.", "The formation energy is relative to bcc Na, hcp Mg and O₂ molecules.", "The gap in r²SCAN is typically 20 to 30% too narrow, by our tests."], "structure": {"cell": {"a": 5.798, "b": 5.978, "c": 5.843, "beta": 117.41}, "sites": [["Na", "4e", 0.1449, 0.1511, 0.4154], ["Mg", "4e", 0.3377, 0.6173, 0.5734], ["O", "2a", 0, 0, 0], ["O", "4e", 0.3753, 0.5988, 0.2489]], "relaxed_in": "r²SCAN", "before_relaxation": {"source": "a calculated one, made by putting other elements into a structure from the Materials Project or the Crystallography Open Database and relaxing it with the learned potential PET-OMat", "space_group": "P2_1/c", "cell": {"a": 5.893, "b": 6.031, "c": 5.918, "beta": 117.37}, "sites": [["Na", "4e", 0.145, 0.1504, 0.4155], ["Mg", "4e", 0.3375, 0.617, 0.573], ["O", "2a", 0, 0, 0], ["O", "4e", 0.3759, 0.5989, 0.2496]]}}, "values": {"formation_energy_eV_per_atom": -2.235, "energy_above_hull_meV_per_atom": 45, "cohesive_energy_eV_per_atom": 4.25, "band_gap_eV": 3.31, "gap_is_direct": false, "least_direct_gap_eV": 3.32, "density_g_per_cm3": 2.63, "volume_Å3_per_atom": 12.84, "magnetic_order": "none", "dimensions_of_bonding": 3, "is_polar": false, "nearest_neighbours_Å": {"Mg–O": 1.93, "Na–O": 2.33}, "neighbours": {"Na": "5 O (3 at 2.33 to 2.38 and 2 at 2.73 to 2.97 Å), 1 Na at 2.93 Å and 2 Mg at 2.94 and 2.99 Å [2 more O at 3.33 to 3.35 Å]", "Mg": "4 O at 1.93 to 2.01 Å [MgO₄ tetrahedron, angles 92 to 121°]", "O1": "2 Mg at 1.93 Å (180° apart) and 4 Na (2 at 2.35 and 2 at 2.38 Å)", "O2": "3 Mg (1 at 1.94, 1 at 1.98 and 1 at 2.01 Å) and 3 Na (1 at 2.33, 1 at 2.73 and 1 at 2.97 Å)"}, "shortest_distances_of_other_pairs_Å": {"Mg–Mg": 2.78}, "lowest_mixture_of_other_formulas": [{"formula": "MgO", "space_group": "Fm-3m", "share_of_atoms": 0.571, "formation_energy_eV_per_atom": -2.973, "structure_is_from": "the Materials Project"}, {"formula": "Na2O", "space_group": "Fm-3m", "share_of_atoms": 0.429, "formation_energy_eV_per_atom": -1.356, "structure_is_from": "the Materials Project"}], "energy_above_that_mixture_meV_per_atom": 45}, "notes_on_the_results": {"notes": ["Through its 5 O, Na shares edges with 1 Na and 4 Mg, and corners with 10 Na (Na–O–Na 83 to 180°) and 5 Mg. Through its 4 O, Mg shares edges with 4 Na and 1 Mg, and corners with 5 Na and 5 Mg (Mg–O–Mg 115 to 180°).", "Another structure of this formula, one built by analogy with a form of Na₂Zn₂O₃, in space group P4_32_12, lies 1 meV per atom below the crystal, which counts as a tie, and has nearly the same volume.", "The relaxed crystal is itself among the listed phases, one built by analogy with a form of Na₂Zn₂O₃.", "No moments survive from a start with parallel spins.", "The band gap is indirect, from the zone-boundary point k = (0, 0.5, 0.5) to Γ. The least direct gap lies at Γ. Here k is in the reciprocal axes of the conventional cell."]}, "run_times": {"relaxation_and_ground_state": ["The learned potential PET-MAD, first guess at the structure, which DFT may not use (14 atoms): 11 s on 4 vCPUs (AMD EPYC).", "r²SCAN single point, 2 runs (14 atoms): 10 s (252 k-points) and 12 s (60 k-points, spin-polarised) on 4 vCPUs.", "r²SCAN relaxation (14 atoms, 60 k-points, 5 steps): 11 s on 4 vCPUs (Intel Xeon 6975P-C).", "r²SCAN single point with band energies, 2 runs (14 atoms, 60 k-points): 10 s (bands at 35 k-points) and 18 s (bands at 157 k-points) on 4 vCPUs.", "Together these used 4.8 vCPU-minutes."]}}